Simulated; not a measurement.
{"formula": "MgGaAl4", "space_group": "Cmmm", "property": "orbital make-up of the electronic states", "method": {"name": "r²SCAN, with Löwdin's projections of the states", "program": "our DFT code", "known_error": "In our tests on 61 crystals, our DFT code and VASP agreed within 0.05 eV on a centre and 1 point on a share nine times in ten, but another choice of orbitals often changes a share by 10 to 60% of itself, and typically moves a centre by 0.1 eV, or by 0.3 for an early metal's d and 0.7 for a metal's p."}, "notes": ["Our DFT code projects the states on free atoms' orbitals, made orthogonal by Löwdin's method, and our own script averages over energy, so counts and shares are approximate.", "A shell's centre is the mean energy of the middle 80% of its filled states, over all its element's atoms, and its marks are the means around their 10% and 90% points. Its count includes its share of the bonds, so a formally empty shell has one too.", "Energies are from the Fermi level, and states are counted down to −17 eV. A shell may have gaps between its marks, so its centre is a mean and needn't be a level. Weight in a distant band can pull a mark far out, and the centre too.", "Densities of states are of both spins, and are converged to about 5%, except beside narrow peaks and in dips. Those at the Fermi level are averaged over about 0.1 eV, so beside a steep edge they take in its tail.", "The rest of the states lies in shells that aren't named, such as most elements' outer s, or in no orbital, as between the atoms. Most metals' empty p shells aren't projected on, so their neighbours' counts and shares take in part of that weight."], "structure": {"cell": {"a": 3.958, "b": 12.561, "c": 4.074}, "sites": [["Mg", "2a", 0, 0, 0], ["Ga", "2c", 0.5, 0, 0.5], ["Al", "4i", 0, 0.3292, 0], ["Al", "4j", 0, 0.1699, 0.5]], "relaxed_in": "r²SCAN", "starting_structure": "a calculated one from the Alexandria database"}, "values": {"filled_shells": {"Ga 4s": {"electrons_per_atom": 1.3, "centre_eV": -5.83, "lower_mark_eV": -9.6, "upper_mark_eV": -1.3}, "Ga 4p": {"electrons_per_atom": 2.4, "centre_eV": -3.63, "lower_mark_eV": -7.7, "upper_mark_eV": -0.7}, "Al 3p": {"electrons_per_atom": 2.2, "centre_eV": -4.29, "lower_mark_eV": -8.8, "upper_mark_eV": -0.8}}, "states_at_the_fermi_level_per_eV_per_atom": 0.35, "mean_states_per_eV_per_atom_in_ranges_from_the_fermi_level": {"−1.5 to 0 eV": 0.35, "−0.3 to 0 eV": 0.34, "0 to 0.3 eV": 0.36, "0 to 1.5 eV": 0.38}, "shares_at_the_fermi_level_percent": {"Al 3p": 49, "Ga 4p": 16, "Ga 4s": 4, "the rest": 31}, "states_at_the_fermi_level_per_eV_per_atom_of_its_element": {"Ga 4s": 0.092, "Ga 4p": 0.34, "Al 3p": 0.26}}, "ground_state": {"method": "r²SCAN", "program": "our DFT code", "energy_above_hull_meV_per_atom": 68, "magnetic_order": "none"}, "notes_on_the_results": {"notes": ["Within 1.5 eV of the Fermi level the density of states, per eV and atom and averaged over about 0.1 eV, is highest (0.41) at +1.15 eV. Within 1.5 eV of the Fermi level it is lowest (0.33) at the lower end of that range."]}, "run_times": {"this_property": ["Our DFT code, r²SCAN single point with density of states (6 atoms, 900 k-points, 4,624-point k-mesh for the density of states): 12 s on 16 vCPUs (AMD EPYC)."]}}